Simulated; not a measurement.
{"material": "amorphous SiO₂/largely crystalline HfO₂ with an oxide layer of 75% Tc and 25% B", "family": "dipole layers between amorphous silica and largely crystalline hafnia", "design": {"dopant": "B", "codopant": "Tc", "share": 75}, "added_cations_1e14_per_cm2": {"B": 1.81, "Tc": 5.44}, "method": "Learned potentials made this structure. NEP89 quenched the two films, and PET-MAD relaxed them, and then, with every mass set to 25 u, melted the middle of the stack at 5000 K, held it at 3200 K for 4.5 ps, cooled it to 1400 K in 9 ps and then to 100 K, and relaxed it. r²SCAN at 500 eV (PAW, Γ point, dipole correction) then relaxed it for up to 12 steps, towards 0.12 eV/Å. Atoms tagged 0 stayed where the potentials put them, and those tagged 2 moved as one body. The undoped stacks' and crystalline oxides' values were calculated beforehand in the DFT code, with the same PAW files. A threshold shift is the vacuum step of a blank, which is the same stack with a layer of HfO₂, less this stack's. In trials with Tc alone, no chain of bonds joined the silica to the hafnia in 8 of 11 cells. The shift of such a cell is that of two separate faces with the oxide between them, and not of a bonded gate stack.", "check_against_measurements": "This method missed its check: for six elements, differences between mean shifts were 0.32 V off, where 0.25 was allowed and predicting no change gives 0.44. That supports a large change's direction, and not its size. The other quantities are unchecked. No measured shift was compared for B. No measured shift was compared for Tc.", "limits": "There is no silicon channel, gate metal or fixed charge, and the layer was put at the interface by hand. The potentials have no explicit long-range electrostatics. PET-MAD's energies favour large dipoles more than r²SCAN's do, so it probably exaggerates differences between layers. The slab's free faces can set its gap. The melt's height is fixed by an assumed volume for each oxide, which the added thickness mostly repeats.", "note": "This is one small glass. Its step scatters from glass to glass by 0.6 to 1.2 V, depending on the layer, so only the mean of many is a prediction. A state's shares are as the DFT code divides it among the atoms, and another division would give other shares.", "zero_of_the_shifts": "The blank only adds HfO₂ to HfO₂, which should shift nothing, yet its vacuum step lies 0.26 ± 0.05 V from that of the stack with no layer, for an unknown cause. So the zero of these shifts is unsure by about that much, and those from the blank were mostly more negative than the measured ones.", "left_out_of_the_mean_because": "the gap was under 0.2 eV", "r2SCAN": {"vacuum_step_hafnia_less_silica_eV": 0.042, "slab_gap_eV": 0.091, "highest_filled_state_shares": {"Si": 0.0, "O": 0.95, "Hf": 0.05, "Tc": 0.0, "B": 0.0}, "lowest_empty_state_shares": {"Si": 0.02, "O": 0.48, "Hf": 0.0, "Tc": 0.51, "B": 0.0}, "threshold_shift_V": -1.736, "largest_force_left_eV_per_angstrom": 0.365, "dopants": {"B": {"effective_coordination_number": 2.99, "oxygen_bond_angstrom": 1.373, "share_of_its_oxygens_on_Si": 0.83, "share_of_its_oxygens_on_Hf": 0.0}, "Tc": {"effective_coordination_number": 3.88, "oxygen_bond_angstrom": 1.726, "share_of_its_oxygens_on_Si": 0.12, "share_of_its_oxygens_on_Hf": 0.25}}, "Si_O_Si_bridges": 44, "oxygens_on_one_Si": 8, "O_O_bonds": 0}, "structure_from_the_learned_potentials": {"cell_angstrom": [10.5, 10.5, 32.0], "elements": "Si O O O O O Si O O O O O Si Si O Si O O O Si O O O Si O Si Si Si O O Si Si O Si Si Si O O O Si Si O Si O O Si O O O O O Si O Si O O O O Si O Si O Si O O O O O O O O O O O O O O O Hf Hf O O O O O Hf Hf Hf Hf O O O O O O O Hf O Hf Hf O Hf O Hf Hf O O O O O Hf O O O O O O Hf O O O Hf O O Hf Hf O Hf O O Hf O Hf Hf O Hf O O O O O O Hf Hf Tc O Tc Tc O O O O O O O B O O O O O O O O O Tc O Tc O O Tc O B O O O", "tags": "11011111001111111000010010000111011000100000100000101010101000101110011111122212122121211121221121222221222111211212211212111112221221221112221111111111111111111111111111111111", "positions_angstrom": [[0.677, 1.512, 13.253], [4.108, 8.36, 13.518], [5.498, 1.942, 8.045], [5.276, 6.869, 11.689], [10.066, 2.675, 12.981], [3.7, 8.095, 10.025], [2.592, 6.977, 9.629], [1.601, 4.837, 12.987], [8.62, 5.064, 6.946], [3.021, 6.167, 8.252], [10.39, 0.088, 13.097], [10.398, 5.08, 10.934], [5.149, 8.19, 10.76], [1.016, 5.813, 11.845], [4.029, 5.603, 13.651], [9.126, 2.37, 11.695], [8.385, 6.37, 11.998], [2.45, 4.68, 6.043], [6.457, 4.384, 8.274], [3.416, 8.642, 6.507], [3.221, 0.674, 7.685], [8.265, 5.735, 9.499], [1.993, 8.897, 7.303], [6.089, 3.212, 7.223], [0.396, 8.434, 18.388], [8.752, 9.887, 7.568], [2.376, 6.126, 6.737], [6.188, 8.374, 8.058], [5.011, 3.895, 6.22], [3.764, 1.623, 10.2], [3.081, 4.312, 13.391], [4.783, 9.812, 13.087], [9.232, 0.253, 6.268], [8.775, 5.2, 10.924], [9.239, 7.565, 12.719], [0.744, 7.982, 7.829], [3.233, 3.182, 8.038], [9.786, 8.64, 7.74], [1.126, 7.648, 9.364], [7.53, 5.58, 8.062], [8.826, 3.444, 6.847], [0.48, 1.343, 7.886], [0.002, 1.269, 6.326], [3.533, 9.895, 5.476], [2.344, 6.077, 10.94], [3.462, 3.5, 6.439], [7.404, 2.807, 6.376], [4.726, 8.61, 7.44], [8.807, 0.345, 8.887], [3.287, 2.171, 5.532], [1.398, 10.479, 20.818], [3.953, 1.818, 8.587], [1.771, 1.618, 12.061], [2.821, 0.724, 6.079], [3.75, 3.305, 12.286], [9.991, 2.781, 5.919], [3.958, 0.666, 12.792], [9.069, 2.975, 8.389], [4.878, 6.912, 13.268], [6.768, 6.92, 7.64], [9.789, 1.638, 8.946], [0.836, 6.633, 6.899], [3.347, 1.801, 11.784], [7.237, 9.408, 7.394], [5.443, 9.498, 11.659], [10.134, 1.99, 10.461], [0.31, 7.139, 12.502], [3.229, 7.18, 5.826], [1.272, 0.677, 5.565], [7.818, 5.047, 15.294], [8.239, 3.692, 11.339], [6.271, 8.373, 9.643], [10.079, 3.742, 18.144], [9.09, 5.316, 22.869], [9.129, 0.057, 20.958], [10.187, 5.299, 26.475], [2.13, 5.305, 26.514], [7.698, 3.557, 24.706], [2.693, 5.564, 21.068], [0.982, 0.049, 26.094], [5.802, 10.163, 14.319], [10.224, 3.548, 24.517], [2.131, 8.798, 26.514], [8.166, 8.748, 18.944], [4.931, 5.311, 26.456], [0.007, 0.049, 22.376], [3.562, 8.803, 24.979], [10.402, 3.5, 22.41], [2.636, 1.669, 21.062], [3.836, 8.835, 22.874], [4.933, 1.81, 26.457], [1.104, 5.127, 22.25], [10.224, 7.051, 24.518], [4.973, 7.055, 24.497], [6.551, 3.451, 20.831], [9.099, 1.775, 22.892], [8.815, 5.306, 25.002], [3.88, 0.015, 20.861], [8.814, 1.806, 25.001], [0.982, 7.051, 26.096], [7.7, 7.058, 24.706], [6.223, 0.059, 26.089], [4.932, 8.808, 26.453], [2.554, 8.846, 21.298], [0.983, 3.55, 26.096], [2.444, 0.051, 24.696], [4.972, 3.554, 24.501], [3.825, 1.77, 22.794], [1.146, 1.863, 22.51], [3.831, 5.387, 22.806], [6.224, 3.558, 26.089], [6.35, 5.263, 22.598], [9.129, 6.968, 20.881], [7.372, 5.308, 26.519], [1.412, 7.176, 20.854], [2.446, 3.554, 24.699], [10.187, 8.807, 26.473], [7.839, 8.796, 21.132], [8.018, 1.919, 19.094], [2.134, 1.8, 26.514], [6.376, 8.802, 22.637], [6.224, 7.058, 26.086], [4.83, 5.163, 19.37], [6.669, 7.054, 20.841], [5.294, 7.071, 22.369], [7.793, 5.3, 21.15], [9.035, 3.558, 21.0], [3.563, 1.803, 24.982], [7.374, 1.81, 26.524], [7.696, 0.06, 24.707], [5.171, 3.532, 22.361], [7.372, 8.81, 26.52], [3.562, 5.306, 24.981], [5.258, 0.042, 22.37], [2.443, 7.054, 24.694], [8.814, 8.809, 25.0], [9.088, 8.749, 22.809], [3.894, 7.212, 20.886], [6.656, 0.039, 20.86], [4.971, 0.056, 24.5], [10.192, 1.8, 26.47], [10.222, 0.047, 24.515], [10.456, 7.028, 22.346], [7.812, 1.733, 21.258], [0.836, 2.657, 18.38], [6.56, 7.137, 16.654], [5.276, 0.029, 16.072], [9.366, 8.484, 17.707], [6.271, 6.922, 14.086], [8.402, 0.915, 12.009], [1.107, 8.806, 22.721], [7.573, 4.816, 18.886], [6.619, 0.107, 17.075], [2.919, 2.393, 18.816], [4.451, 1.493, 16.12], [1.934, 2.717, 15.393], [1.289, 1.691, 14.738], [5.406, 2.795, 18.507], [3.591, 3.579, 20.991], [2.849, 3.506, 14.763], [8.812, 7.606, 14.296], [6.341, 1.798, 22.693], [9.301, 9.737, 16.592], [4.252, 9.307, 16.592], [9.069, 6.991, 16.774], [7.106, 3.21, 18.393], [7.422, 3.086, 16.761], [7.58, 6.684, 15.398], [0.227, 1.126, 18.166], [0.965, 2.798, 20.182], [3.782, 4.095, 18.556], [8.86, 9.049, 12.153], [9.202, 10.352, 12.429], [2.261, 4.915, 19.046], [1.639, 2.988, 16.694], [4.012, 4.468, 16.952]]}, "structure_after_r2SCAN": {"cell_angstrom": [10.5, 10.5, 32.0], "elements": "Si O O O O O Si O O O O O Si Si O Si O O O Si O O O Si O Si Si Si O O Si Si O Si Si Si O O O Si Si O Si O O Si O O O O O Si O Si O O O O Si O Si O Si O O O O O O O O O O O O O O O Hf Hf O O O O O Hf Hf Hf Hf O O O O O O O Hf O Hf Hf O Hf O Hf Hf O O O O O Hf O O O O O O Hf O O O Hf O O Hf Hf O Hf O O Hf O Hf Hf O Hf O O O O O O Hf Hf Tc O Tc Tc O O O O O O O B O O O O O O O O O Tc O Tc O O Tc O B O O O", "tags": "11011111001111111000010010000111011000100000100000101010101000101110011111122212122121211121221121222221222111211212211212111112221221221112221111111111111111111111111111111111", "positions_angstrom": [[0.789, 1.509, 13.259], [4.186, 8.472, 13.531], [5.498, 1.942, 8.045], [5.392, 6.959, 11.77], [10.162, 2.657, 12.981], [3.718, 8.046, 10.05], [2.593, 6.959, 9.634], [1.639, 4.815, 13.0], [8.62, 5.064, 6.946], [3.021, 6.167, 8.252], [10.494, 0.082, 13.113], [10.418, 5.053, 10.935], [5.165, 8.205, 10.764], [1.037, 5.772, 11.857], [4.028, 5.7, 13.624], [9.193, 2.346, 11.721], [8.404, 6.349, 11.986], [2.45, 4.68, 6.043], [6.457, 4.384, 8.274], [3.416, 8.642, 6.507], [3.221, 0.674, 7.685], [8.272, 5.7, 9.5], [1.993, 8.897, 7.303], [6.089, 3.212, 7.223], [1.084, 7.521, 18.044], [8.752, 9.887, 7.568], [2.376, 6.126, 6.737], [6.188, 8.374, 8.058], [5.011, 3.895, 6.22], [3.812, 1.627, 10.198], [3.15, 4.356, 13.378], [4.877, 9.9, 13.049], [9.232, 0.253, 6.268], [8.795, 5.169, 10.925], [9.268, 7.508, 12.745], [0.744, 7.982, 7.829], [3.233, 3.182, 8.038], [9.786, 8.64, 7.74], [1.138, 7.65, 9.363], [7.53, 5.58, 8.062], [8.826, 3.444, 6.847], [0.48, 1.343, 7.886], [0.002, 1.269, 6.326], [3.533, 9.895, 5.476], [2.347, 6.044, 10.931], [3.462, 3.5, 6.439], [7.404, 2.807, 6.376], [4.726, 8.61, 7.44], [8.807, 0.345, 8.887], [3.287, 2.171, 5.532], [2.439, 10.137, 20.875], [3.953, 1.818, 8.587], [1.854, 1.605, 12.037], [2.821, 0.724, 6.079], [3.79, 3.381, 12.221], [9.991, 2.781, 5.919], [4.09, 0.789, 12.835], [9.069, 2.975, 8.389], [4.919, 6.999, 13.33], [6.768, 6.92, 7.64], [9.789, 1.638, 8.946], [0.836, 6.633, 6.899], [3.421, 1.853, 11.782], [7.237, 9.408, 7.394], [5.383, 9.581, 11.564], [10.163, 1.98, 10.454], [0.335, 7.094, 12.521], [3.229, 7.18, 5.826], [1.272, 0.677, 5.565], [7.403, 5.066, 15.727], [8.284, 3.662, 11.374], [6.285, 8.359, 9.641], [11.053, 3.365, 18.287], [10.143, 4.956, 22.908], [10.162, -0.299, 21.001], [11.255, 4.942, 26.532], [3.198, 4.948, 26.571], [8.766, 3.2, 24.763], [3.725, 5.2, 21.147], [2.05, -0.307, 26.152], [6.072, 10.176, 14.133], [11.292, 3.192, 24.574], [3.199, 8.442, 26.571], [9.073, 8.406, 18.963], [5.999, 4.954, 26.513], [1.045, -0.297, 22.428], [4.63, 8.447, 25.036], [11.432, 3.144, 22.471], [3.681, 1.318, 21.154], [4.9, 8.478, 22.919], [6.001, 1.454, 26.514], [2.146, 4.771, 22.314], [11.292, 6.694, 24.575], [6.04, 6.699, 24.554], [7.566, 3.111, 20.852], [10.145, 1.426, 22.922], [9.883, 4.95, 25.059], [4.92, -0.322, 20.923], [9.882, 1.45, 25.058], [2.05, 6.695, 26.153], [8.768, 6.702, 24.763], [7.291, -0.298, 26.146], [5.999, 8.451, 26.51], [3.592, 8.491, 21.352], [2.051, 3.194, 26.153], [3.512, -0.306, 24.753], [6.04, 3.197, 24.558], [4.882, 1.432, 22.842], [2.201, 1.517, 22.583], [4.886, 5.015, 22.85], [7.292, 3.201, 26.146], [7.401, 4.906, 22.651], [10.166, 6.637, 20.936], [8.439, 4.952, 26.576], [2.45, 6.824, 20.906], [3.514, 3.197, 24.756], [11.255, 8.45, 26.53], [8.874, 8.449, 21.233], [8.933, 1.592, 19.089], [3.201, 1.443, 26.571], [7.437, 8.454, 22.711], [7.292, 6.702, 26.143], [5.801, 4.878, 19.282], [7.704, 6.712, 20.906], [6.334, 6.719, 22.429], [8.836, 4.952, 21.215], [10.077, 3.203, 21.031], [4.631, 1.447, 25.039], [8.442, 1.453, 26.581], [8.764, -0.297, 24.764], [6.222, 3.184, 22.399], [8.439, 8.453, 26.577], [4.63, 4.949, 25.038], [6.304, -0.306, 22.429], [3.511, 6.697, 24.751], [9.882, 8.453, 25.057], [10.15, 8.403, 22.867], [4.933, 6.838, 20.945], [7.688, -0.319, 20.912], [6.039, -0.3, 24.557], [11.259, 1.444, 26.527], [11.29, -0.31, 24.572], [11.504, 6.679, 22.397], [8.837, 1.39, 21.283], [1.801, 2.267, 18.492], [6.852, 7.542, 16.767], [5.862, 0.148, 15.924], [10.044, 8.001, 17.598], [6.241, 6.964, 14.275], [8.484, 0.888, 12.056], [2.16, 8.457, 22.773], [8.604, 4.538, 18.968], [7.344, 0.118, 16.706], [3.907, 2.084, 18.772], [5.199, 1.686, 15.956], [2.305, 2.563, 15.382], [1.484, 1.682, 14.696], [6.443, 2.618, 18.326], [4.646, 3.227, 20.985], [3.032, 3.52, 14.735], [8.818, 7.441, 14.314], [7.398, 1.454, 22.729], [10.132, 9.308, 16.555], [4.799, 9.558, 16.626], [9.243, 6.672, 16.665], [8.16, 2.966, 18.367], [8.618, 2.948, 16.758], [7.595, 6.697, 15.537], [1.167, 0.736, 18.37], [2.007, 2.453, 20.276], [4.692, 3.821, 18.542], [8.923, 9.024, 12.263], [9.291, 10.334, 12.484], [3.19, 4.584, 19.125], [2.426, 2.475, 16.712], [4.734, 4.21, 16.922]]}, "run_times": ["melt and quench of 2 cells with the learned potential PET-MAD, 64 runs (176 atoms): 3,810 to 7,221 s each on 4 vCPUs (AMD EPYC).", "r²SCAN relaxation, 127 runs (176 atoms): 197 to 989 s each on 16 vCPUs (AMD EPYC, Intel Xeon).", "HSE06 single point, 3 runs (176 atoms): 1,290 to 1,454 s each on 16 vCPUs (AMD EPYC, Intel Xeon)."]}